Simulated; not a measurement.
{"formula": "Sr2MnNbO6", "space_group": "Pnma", "property": "relaxed structure and formation energy", "method": {"name": "r²SCAN+U (U = 1.7 eV on Mn)", "program": "dft", "known_error": "On oxides and halides with a U in our tests, it missed measured formation enthalpies by 0.03 eV per atom and volumes by 1% on average. Its competing phases and elements may have used any of our builds. Put on one zero, their energies agreed within 0.13 meV per atom in nine of ten, but about one magnetic run in fifty ended in another state."}, "notes": ["A learned potential took the relaxation's first steps, and DFT finished it. No distortion of lower symmetry was looked for, except any that an order of spins or orbitals brings, so the crystal may be unstable against one.", "The hull is built from a list of measured and predicted phases of these elements, in the same method. Most of those were relaxed by a learned potential and then loosely by DFT, which in a few left the potential's cell as it was.", "The energies of the metals with a U, and of O₂, F₂ and Cl₂, each have a shift that is fitted to measured formation enthalpies.", "A label such as O1 counts that element's sites, in the structure's order.", "The formation energy is relative to fcc Sr (ferromagnetic in r²SCAN, unlike the real metal; the moments lower that metal by about 8 meV per Sr atom), Mn's fitted energy, bcc Nb and O₂'s fitted energy.", "In our tests on oxides, the gap in r²SCAN with a U missed measured ones by 0.5 eV on average, and was about as often too wide as too narrow.", "r²SCAN+U can choose the wrong magnetic order, or give one to a crystal that really has none."], "caution": "Some of these results are doubtful; see the notes after them.", "values": {"formation_energy_eV_per_atom": -3.016, "energy_above_hull_meV_per_atom": 0, "band_gap_eV": 1.27, "gap_is_direct": false, "least_direct_gap_eV": 1.59, "density_g_per_cm3": 5.53, "volume_Å3_per_atom": 12.59, "magnetic_order": "antiferromagnetic", "kind_of_order_is_decided_in_this_method": true, "net_moment_μB_per_formula_unit": 0.0, "dimensions_of_bonding": 3, "is_polar": false, "nearest_neighbours_Å": {"Mn–O": 1.91, "Nb–O": 1.91, "Sr–O": 2.68}, "neighbours": {"Sr": "12 O at 2.68 to 2.95 Å [SrO₁₂ cuboctahedron]", "Mn": "6 O at 1.91 to 2.19 Å [MnO₆ octahedron, uneven bonds]", "Nb": "6 O at 1.91 to 2.06 Å [NbO₆ octahedron, angles 84 to 96°]", "O1, O2 and O5": "1 Mn at 1.91 to 1.93 Å, 1 Nb at 1.98 to 2.06 Å (Mn–O–Nb 172 to 178°) and 4 Sr at 2.71 to 2.95 Å", "O3 and O4": "1 Nb at 1.91 to 1.92 Å, 1 Mn at 2.15 to 2.19 Å (Nb–O–Mn 171 to 174°) and 4 Sr at 2.68 to 2.93 Å"}, "shortest_distances_of_other_pairs_Å": {"Sr–Nb": 3.41, "Sr–Mn": 3.43, "Sr–Sr": 3.9, "Mn–Nb": 3.91}, "lowest_mixture_of_other_formulas": [{"formula": "Sr5Nb4O15", "space_group": "P-3c1", "share_of_atoms": 0.6, "formation_energy_eV_per_atom": -3.308, "structure_is_from": "the Materials Project"}, {"formula": "Sr2Mn2O5", "space_group": "Pbam", "share_of_atoms": 0.3, "formation_energy_eV_per_atom": -2.611, "structure_is_from": "the Materials Project"}, {"formula": "Mn3O4", "space_group": "I4_1/amd", "share_of_atoms": 0.058, "formation_energy_eV_per_atom": -2.061}, {"formula": "SrMnO3", "space_group": "C222_1", "share_of_atoms": 0.042, "formation_energy_eV_per_atom": -2.551, "structure_is_from": "the Materials Project"}], "energy_above_that_mixture_meV_per_atom": -22}, "structure": {"cell": {"a": 11.313, "b": 7.827, "c": 5.689}, "sites": [["Sr", "8d", 0.1256, 0.0005, 0.2412], ["Mn", "4c", 0.3751, 0.25, 0.2424], ["Nb", "4c", 0.1252, 0.25, 0.7334], ["O", "4c", 0.0056, 0.25, 0.471], ["O", "4c", 0.2471, 0.25, 0.465], ["O", "4c", 0.253, 0.25, 0.9538], ["O", "4c", 0.5016, 0.25, 0.5348], ["O", "8d", 0.1256, 0.5031, 0.7329]], "relaxed_in": "r²SCAN+U (U = 1.7 eV on Mn)", "before_relaxation": {"source": "a calculated one from the Materials Project", "space_group": "Pnma", "cell": {"a": 11.453, "b": 7.938, "c": 5.769}, "sites": [["Sr", "8d", 0.1259, 0.0006, 0.2451], ["Mn", "4c", 0.3751, 0.25, 0.2435], ["Nb", "4c", 0.1251, 0.25, 0.7338], ["O", "4c", 0.0071, 0.25, 0.4659], ["O", "4c", 0.246, 0.25, 0.4613], ["O", "4c", 0.2546, 0.25, 0.9516], ["O", "4c", 0.4995, 0.25, 0.5385], ["O", "8d", 0.1257, 0.503, 0.7324]]}}, "notes_on_the_results": {"notes": ["Through its 12 O, Sr shares faces with 6 Sr, 4 Mn and 4 Nb, and corners with 12 Sr. Through its 6 O, Mn shares faces with 8 Sr, and corners with 6 Nb. Through its 6 O, Nb shares faces with 8 Sr, and corners with 6 Mn.", "Another structure of this formula, one from the Materials Project in space group P2_1/m, lies 4 meV per atom below the crystal, which counts as a tie, and has nearly the same volume.", "Occupations of the d shells' natural orbitals, out of 1 for each spin, with U = 1.7 eV on Mn: Mn, majority 0.99 × 3, 0.98, 0.44 and minority 0.25, 0.15, 0.10, 0.08, 0.07.", "The electrons with a U may settle in several states, and this is the lowest that a search found in this cell.", "The band gap is indirect, from the zone-boundary point k = (0, 0.5, 0) to Γ. The least direct gap lies at Γ. Here k is in the reciprocal axes of the conventional cell."]}, "run_times": {"relaxation_and_ground_state": ["The learned potential PET-OMat, first guess at the structure, which DFT may not use (40 atoms): 8 s on 4 vCPUs (AMD EPYC).", "r²SCAN+U single point, 7 runs (40 atoms, spin-polarised): from 26 s (12 k-points, light settings) to 1.8 min (16 k-points) on 4 vCPUs, summing to 6.5 min.", "r²SCAN+U single point, 14 runs (spin-polarised): from 13 s (40 atoms, 16 k-points, light settings) to 1.7 min (80 atoms, 8 k-points, light settings) on 16 vCPUs, summing to 9.8 min.", "r²SCAN+U search for the lowest filling of the orbitals, 2 runs (40 atoms, 8 k-points, spin-polarised, light settings): 52 s to 2.6 min each on 4 vCPUs (Intel Xeon).", "r²SCAN+U relaxation (40 atoms, 16 k-points, spin-polarised, 7 steps): 44 s on 16 vCPUs (Intel Xeon).", "r²SCAN+U single point with band energies, 2 runs (40 atoms, 80 k-points, spin-polarised): 2.8 min (bands at 58 k-points) and 6.6 min (bands at 26 k-points) on 16 vCPUs (Intel Xeon).", "Together these used 6.0 vCPU-hours."]}}